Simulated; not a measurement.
{"guest": "O", "face": "NiAl(110)", "about": "O in place of Al, from the face inwards. That bears on whether it gathers at the face of a growing film of NiAl, or is buried in it. The face was cut from the crystal with a = 2.88 Å, with Al and Ni outermost.", "method": "Plane-wave PAW DFT in VASP 6.6.1, with its usual datasets at 450 eV. rev-vdW-DF2 made the structures, from the proposals of the learned potential PET-MAD. RPBE, BEEF-vdW and r²SCAN+rVV10 are single points on those, with all lengths scaled to each one's own lattice. The face is an ideal one, in a small cell with no other defect, and energies are electronic unless they say otherwise. The slab is Al36Ni36, 10.3 Å thick with its lowest 24 atoms held, in a cell of 0.70 nm² by 23.7 Å. Its k-mesh is 3×3 for structures and 4×4 shifted for energies, which are extrapolated from a Gaussian smearing of 0.2 eV, and have a dipole correction. The slab's runs have no spin, and each state was tested for a magnet from one start in rev-vdW-DF2. Against rev-vdW-DF2's, lengths are +1.3% in RPBE, +0.7% in BEEF-vdW, -0.7% in r²SCAN+rVV10. The guest is counted from H2O less H2, in the gas, and the atom that it replaces from solid Al, which needn't be in equilibrium with this compound.", "search": "One Al atom was replaced in each of 3 of its planes. At each site, PET-MAD relaxed 32 starts up to 1.5 Å off the site, and DFT the lowest one or two that stayed within 2.4 Å of it and left the other atoms on theirs. Any structure in which whole planes of the film had slid was set aside, even if lower, since these values are for the unfaulted film. The guest may be lower between the atoms, on top of the face, or where a neighbour has filled the site, none of which is sought here, and nor is any barrier.", "known_errors": ["Our check against measurements, mostly quoted ones, had only lone atoms in pure metals, with no halogen and only two on a lattice site. It added the interstitials' zero-point energies. For the deepest H's energy against the enthalpy of solution in the bulk, in 14 cases (H), rev-vdW-DF2 was off by a mean 0.11 eV (24% of their mean size), and by 21% in the changes between them, which met our mark. The first figure is 42% in RPBE, 52% in BEEF-vdW and 23% in r²SCAN+rVV10. For the face's state against the deepest, beside the enthalpy of segregation, in 15 cases (C, S, Si and H), rev-vdW-DF2 was off by a mean 0.29 eV (23% of their mean size), and by 56% in the changes between them, which missed our mark. The first figure is 25% in RPBE, 25% in BEEF-vdW and 30% in r²SCAN+rVV10. Those on a lattice site were off by 0.70 eV (50%) and 0.75 eV (79%), against measurements that we had marked beforehand as weak.", "In random samples, the differences between a case's states and tops moved by a mean 0.01 eV (1% of their mean size) and at most 0.10 eV, in 174 cases, with two more k-points each way in rev-vdW-DF2. Lone atoms' formation energies then moved by a mean 0.01 eV (1% of their mean size) and at most 0.14 eV, in 171 cases. The Bader charges' grid wasn't tested.", "Our DFT code, a second code with its own datasets, differed on the energies between states and tops by a mean 0.02 eV (1% of their mean size) and at most 0.14 eV, in 122 cases, and in r²SCAN+rVV10 by a mean 0.02 eV (1% of their mean size) and at most 0.15 eV, in 122 cases. It didn't repeat the formation energies.", "On lattice sites, a larger slab moved those differences in rev-vdW-DF2 by a mean 0.11 eV (13% of their mean size) and at most 0.53 eV, in 18 cases, and the formation energies by a mean 0.09 eV (5% of their mean size) and at most 0.59 eV, in 20 cases.", "Between the atoms, a larger slab moved those differences in rev-vdW-DF2 by a mean 0.08 eV (4% of their mean size) and at most 0.37 eV, in 9 cases, and the formation energies by a mean 0.05 eV (4% of their mean size) and at most 0.20 eV, in 9 cases.", "With three times the starts, on the same potential, 1 of 119 states and 1 of 15 tops were new or over 0.05 eV lower."], "sites": [{"site_under_the_outermost_atoms_Å": 0.0, "outcome": "No minimum was found with the guest on that site. DFT's starts ended 2 with the guest over 2.4 Å from the site."}, {"site_under_the_outermost_atoms_Å": 2.1, "the_guest_lies": "beside or over the vacancy, rather than in it", "formation_energy_eV": {"rev-vdW-DF2": 3.26, "RPBE": 3.71, "BEEF-vdW": 3.49, "r²SCAN+rVV10": 3.68, "range": "0.45 eV, 13% of their mean size", "signs": "agree"}, "energy_over_that_at_4.2_Å_eV": {"rev-vdW-DF2": -0.16, "RPBE": -0.11, "BEEF-vdW": -0.12, "r²SCAN+rVV10": -0.08, "range": "0.08 eV, 68% of their mean size", "signs": "agree"}, "in_rev-vdW-DF2": {"move_off_the_site_Å": 2.22, "height_over_the_clean_face's_outermost_atoms_Å": -2.19, "nearest_neighbours_Å": {"Al": [1.89, 1.91, 2.05], "Ni": [1.9, 1.9]}, "bader_charge_e": -1.55, "largest_move_of_a_film_atom_Å": 0.46, "it_and_its_neighbours_Å": "O 0.00 0.00 -2.19; Al 0.22 0.08 -4.07; Ni 0.84 -1.70 -2.01; Ni -0.42 1.85 -2.01; Al -1.81 -0.59 -2.10; Al 0.24 0.08 -0.16"}}, {"site_under_the_outermost_atoms_Å": 4.2, "the_guest_lies": "beside or over the vacancy, rather than in it", "formation_energy_eV": {"rev-vdW-DF2": 3.42, "RPBE": 3.81, "BEEF-vdW": 3.61, "r²SCAN+rVV10": 3.76, "range": "0.39 eV, 11% of their mean size", "signs": "agree"}, "in_rev-vdW-DF2": {"move_off_the_site_Å": 1.3, "height_over_the_clean_face's_outermost_atoms_Å": -3.25, "nearest_neighbours_Å": {"Al": [1.79], "Ni": [2.05, 2.05, 2.08, 2.09]}, "bader_charge_e": -1.26, "largest_move_of_a_film_atom_Å": 0.22, "it_and_its_neighbours_Å": "O 0.00 0.00 -3.25; Al 1.19 0.43 -1.98; Ni -0.41 -1.70 -2.18; Ni -1.39 1.08 -2.19; Ni 1.53 -1.04 -4.20; Ni 0.54 1.78 -4.20"}}], "doubts": ["Some of these results are doubtful; see the notes after them."], "notes_on_the_results": {"doubts": ["The state at 2.1 Å isn't the lowest that was found. A structure with the guest over 2.4 Å from the site lies 1.33 eV lower, in rev-vdW-DF2 on the structures' mesh, and such structures weren't sought for themselves."]}, "run_times": ["rev-vdW-DF2 single points on a crystal at several volumes in VASP, 2 runs (1 to 2 atoms): 364 to 381 s each on 16 vCPUs (AMD EPYC).", "RPBE single points on a crystal at several volumes in VASP, 2 runs (1 to 2 atoms): 19 to 28 s each on 16 vCPUs (AMD EPYC).", "BEEF-vdW single points on a crystal at several volumes in VASP, 2 runs (1 to 2 atoms): 347 to 385 s each on 16 vCPUs (AMD EPYC).", "r²SCAN+rVV10 single points on a crystal at several volumes in VASP, 2 runs (1 to 2 atoms): 86 to 100 s each on 16 vCPUs (AMD EPYC).", "a search with the learned potential PET-MAD, 4 runs (72 atoms): 51 to 128 s each on 16 vCPUs (AMD EPYC, Intel Xeon).", "rev-vdW-DF2 relaxation of a slab in VASP, with the learned potential PET-MAD choosing the steps, 9 runs (72 atoms): 621 to 3,144 s each on 16 vCPUs (AMD EPYC, Intel Xeon).", "rev-vdW-DF2 single point on a slab in VASP, with Bader's charges by critic2, 4 runs (72 atoms): 453 to 723 s each on 16 vCPUs (AMD EPYC, Intel Xeon).", "RPBE, BEEF-vdW and r²SCAN+rVV10 single points on a slab in VASP, 3 runs (72 atoms): 2,386 to 3,252 s each on 16 vCPUs (AMD EPYC).", "rev-vdW-DF2 test for spin in VASP, 3 runs (72 atoms): 1,270 to 1,985 s each on 16 vCPUs (AMD EPYC).", "rev-vdW-DF2 relaxation of a molecule, and its single points in four functionals, in VASP, 2 runs (2 to 3 atoms): 132 to 209 s each on 16 vCPUs (AMD EPYC)."]}